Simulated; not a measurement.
{"formula": "CuMn3O8", "space_group": "R-3m", "property": "plasma frequency and Fermi velocity", "method": {"name": "r²SCAN+U (U = 3 eV on Cu and 1.7 eV on Mn)", "program": "The DFT code and BoltzTraP2 26.3.1", "known_error": "In our tests on 28 metals, its plasma frequencies missed the measured ones by 13% in the median and were mostly too high, most of all in the magnets Fe and FeSn, at 1.7 and 2.6 times the measured."}, "notes": ["BoltzTraP2 interpolated the bands from 554 irreducible k-points. The sums over the Fermi surface are at 300 K, without spin–orbit coupling, averaged over magnetic domains. The plasma frequency is Drude's, unscreened. All electrons are taken to have one mean free path λ, which isn't calculated. Correlations that make electrons heavier are left out.", "These figures depend on the U, and this method can leave a real Mott insulator metallic.", "These are the figures of the magnetic order that is given, and can change much with that order.", "The remaining notes are on the crystal's structure and ground state.", "r²SCAN+U can choose the wrong magnetic order, or give one to a crystal that really has none."], "caution": "Some of these results are doubtful; see the notes after them.", "values": {"plasma_frequency_eV": 0.22, "rms_fermi_velocity_1e5_m_per_s": 1.02, "resistivity_times_mean_free_path_1e-16_ohm_m2": null, "lowest_plasma_frequency_eV": 0.19, "highest_plasma_frequency_eV": 0.26, "resistivity_times_mean_free_path_along_best_axis_1e-16_ohm_m2": 814, "resistivity_times_mean_free_path_along_worst_axis_1e-16_ohm_m2": null}, "structure": {"cell": {"a": 5.685, "c": 14.115}, "sites": [["Cu", "3a", 0, 0, 0], ["Mn", "9d", 0.5, 0, 0.5], ["O", "6c", 0, 0, 0.2356], ["O", "18h", 0.1491, 0.8509, 0.0904]], "relaxed_in": "r²SCAN+U (U = 3 eV on Cu and 1.7 eV on Mn)", "starting_structure": "a calculated one from the Alexandria database"}, "ground_state": {"method": "r²SCAN+U", "program": "dft", "energy_above_hull_meV_per_atom": 176, "magnetic_order": "antiferromagnetic"}, "notes_on_the_results": {"notes": ["The plasma frequency is 0.19 eV in the ab plane and 0.26 along c, with a root mean square of 0.22. On their own k-mesh, these sums have 0.019 states per eV and atom at the Fermi level.", "The resistivity times λ is 1300 × 10⁻¹⁶ Ω m² in the ab plane and 814 along c, with a harmonic mean of 1100. A product of over 999 isn't given as a value, since it is only rough, and the k-mesh's noise can make it far too low.", "A plasma frequency under 0.2 eV may be mostly the k-mesh's noise.", "In this method it has few carriers, whose number rests on a slight overlap of the bands, so these figures are only rough.", "The remaining notes are on the crystal's structure and ground state.", "Another structure of this formula, one from the Materials Project in space group R-3m too but with its atoms arranged differently, lies 6 meV per atom below the crystal.", "In its magnetic order, a distortion strains the crystal by up to 1.2% and shifts atoms by up to 0.05 Å, which is averaged out in the structure that is given.", "The crystal comes out as a metal with its U, which suits insulators: a U favours moments, and an order of charges or orbitals that would open a gap can be missed."]}, "run_times": {"this_property": ["r²SCAN+U single point with band energies, 6 runs (24 atoms, 392 k-points, spin-polarised): from 70 s (bands at 78 k-points) to 3.4 min (bands at 320 k-points) on 16 vCPUs, summing to 14 min.", "BoltzTraP2, band interpolation and Boltzmann transport, 3 runs (24 atoms, 8 bands): from 4 s (78 irreducible k-points) to 9 s (554 irreducible k-points) on 4 vCPUs (AMD EPYC), summing to 19 s.", "Together these used 3.6 vCPU-hours."]}}